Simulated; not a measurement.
{"formula": "AgBi2S3F", "space_group": "P2_1/m", "property": "effective masses", "method": {"name": "r²SCAN without spin–orbit coupling or phonons, as the bare bands' conductivity masses, averaged over each edge's carriers at 300 K", "program": "The DFT code and BoltzTraP2 26.3.1", "known_error": "Without spin–orbit coupling, masses in compounds of Tl, Pb, Bi, Po or At can be far off, and in our tests on two lead chalcogenides were about four times the measured ones or more."}, "notes": ["A carrier's mass is the harmonic mean over directions.", "The distance to the next band is the least at one k-point, among the states within 0.1 eV of the edge.", "Spin–orbit coupling on its heavy atoms can change the masses markedly.", "Coordinates of k are in the reciprocal axes of the conventional cell.", "The remaining notes are on the crystal's structure and ground state.", "r²SCAN puts Cu's and Ag's filled d levels too high, so such a compound's gap is typically 0.6 to 1.1 eV too narrow, and can close.", "With spin–orbit coupling a gap in r²SCAN is usually too narrow, so it needn't be nearer the real one than the gap without."], "values": {"electron_mass_mₑ": 0.46, "electron_masses_by_direction_mₑ": {"along b": 0.26, "at 2° from the normal to the bc plane": 0.5, "at 2° from c": 1.3}, "electron_density_of_states_mass_mₑ": 0.63, "effective_density_of_conduction_states_at_300_K_per_cm3": 1.3e+19, "conduction_bottom_at": "zone-boundary point k = (0.5, 0, −0.5)", "distance_to_the_next_conduction_band_eV": 0.52, "hole_mass_mₑ": 0.7, "hole_masses_by_direction_mₑ": {"along b": 0.46, "along a": 0.57, "normal to the ab plane": 2.7}, "hole_density_of_states_mass_mₑ": 2.8, "effective_density_of_valence_states_at_300_K_per_cm3": 1.2e+20, "valence_top_at": "near k = (0.47, 0.18, −0.01)", "distance_to_the_next_valence_band_eV": 0.0}, "structure": {"cell": {"a": 7.356, "b": 3.955, "c": 10.937, "beta": 106.15}, "sites": [["Ag", "2e", 0.0375, 0.25, 0.4048], ["Bi", "2e", 0.2139, 0.25, 0.947], ["Bi", "2e", 0.5115, 0.25, 0.3357], ["S", "2e", 0.0447, 0.25, 0.1463], ["S", "2e", 0.23, 0.25, 0.682], ["S", "2e", 0.7007, 0.25, 0.5736], ["F", "2e", 0.6109, 0.25, 0.9477]], "relaxed_in": "r²SCAN", "starting_structure": "a calculated one from the Open Quantum Materials Database"}, "ground_state": {"method": "r²SCAN", "program": "dft", "energy_above_hull_meV_per_atom": 48, "magnetic_order": "none"}, "run_times": {"this_property": ["r²SCAN single point with band energies, 6 runs (14 atoms, 30 k-points): from 8 s (bands at 52 k-points) to 24 s (bands at 320 k-points) on 16 vCPUs (AMD EPYC), summing to 1.8 min.", "r²SCAN single point with band energies (14 atoms, 30 k-points, bands at 1 k-point): 10 s on 4 vCPUs (AMD EPYC).", "BoltzTraP2, band interpolation and Boltzmann transport (14 atoms, 4 bands, 815 irreducible k-points): 28 s on 4 vCPUs (Intel Xeon).", "Together these used 32 vCPU-minutes."]}}